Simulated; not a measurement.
{"conductor": "W (bcc)", "boundary": "Σ17 (530)[001] symmetric tilt boundary", "disorientation_deg": 28.1, "guest": "B", "series": ["The resistance that guests add to the Σ17 (530)[001] symmetric tilt boundary of W (bcc)", "The resistance that B adds to conductors' grain boundaries"], "method": "Landauer transmission at zero bias between two semi-infinite perfect crystals, from plane-wave PAW DFT in our DFT code, in r²SCAN, PBEsol, LAK (the meta-GGA of Lebeda, Aschebrock and Kümmel) and PBEsol+SOC (with spin–orbit coupling), all on one structure. The junction's potential comes from a slab of 93 atoms, with about 15 Å or more of each crystal, k-points that span 38 Å or more, a Gaussian smearing of 0.1 eV and no search for lower electronic states. Each crystal's potential comes from a bulk run of its own. The plane waves fade out smoothly around 330 eV in r²SCAN, 330 eV in PBEsol, 570 eV in LAK and 330 eV in PBEsol+SOC. The conductance per area, G, is averaged over the electrons' energies at 300 K, with the atoms at rest, and is summed over 1,357 inequivalent k-points in r²SCAN, which the program refined. With G₁ and G₂ the perfect crystals' ballistic conductances, the specific resistance is 1/G − (1/G₁ + 1/G₂)/2, a formula that takes the arriving electrons' directions to be randomised. 1 fΩ m² is 10⁻¹⁵ Ω m². Those sizes and methods are of the cell with 3.42 guests per nm². The clean boundary has the same cutoffs, in its own repeat.", "structure_found_by": "The clean boundary is flat, ordered and at 0 K. 1,990 trials on interatomic potentials, ranked by the learned potential PET-MAD, proposed its forms. r²SCAN relaxed the best in a periodic bicrystal, whose boundaries are about 13 Å apart, and this is the lowest that ended soundly, or the simplest that ties with it. It was then set between two perfect crystals at r²SCAN's lattice, which were held at the offset of that bicrystal's grains, and r²SCAN relaxed the 20 Å between them again, in a slab with about 7 Å or more of each. At 1.14 guests per nm², a learned potential proposed the guest's sites, r²SCAN relaxed 6 of them, and the lowest sound one was taken. Each denser cell starts from that site in a smaller repeat, with no new search, so it needn't be the lowest form at its coverage, and whether it would form wasn't calculated. Every cell was relaxed as a bicrystal with guests at one of its two boundaries, whose grains could part and slide, and then between perfect crystals as the clean one was. The guests are an ordered array, and not a random one. The dilute guest had no moment over 0.1 μB, so no cell has spin.", "tests": "On 15 ordered grain boundaries in 11 conductors, 25 Å of each crystal in the slab changed the resistance by at most 0.5%. Relaxing a region about 10 Å thicker around each of those boundaries changed its resistance by at most 2%. As a second code, SIESTA with TBtrans repeated 200 of our smaller ordered boundaries in PBEsol, on the same structures and by the same formula. Of those, 95 had a guest, and 183 were drawn at random. It gave no result on 2 more. Our DFT code's whole resistance differed from SIESTA's by a median 1.3%, and by at most 20%. In seven null tests, in which the guest was the host's own atom in a shaken supercell, the resistance came within 1.5% of the clean boundary's, and our margin for a real change is twice that. Without the refined run, what the guests add in the main method moved by a median 0.2% of the clean boundary's resistance, and by at most 3%, in 51 cells of 19 cases. A null test at copper's coherent twin was then 3.6% off, so without that run the margin is 7% at a boundary that reflects under a tenth.", "lab_check": "We found no usable measurement of what a known amount of an impurity adds to a boundary's resistance. On elemental metals' clean boundaries this method missed its lab check, as in earlier studies, since real polycrystals resisted up to several times as much.", "the_dilute_site": {"about": "In r²SCAN, PBEsol and RPBE, on r²SCAN's structures, scaled to each method's lattice, at a fixed length and at 0 K. A negative energy favours the boundary over the guest's lowest site in the bulk. In 20 tests, twice the area moved such an energy by about 0.04 eV on average (3 to 6% of the mean size), and by 0.2 eV at most. The lab check above isn't of these energies.", "sort": "an added atom", "distance_from_the_boundary's_plane_A": 0.54, "segregation_energy_eV": {"r²SCAN": -3.97, "PBEsol": -3.86, "RPBE": -3.6}}, "by_coverage": [{"guests_per_nm2": 1.14, "guests'_spacing_along_their_rows_and_between_those_A": [9.5, 9.2], "doubts": ["Some of these results are doubtful; see the notes after them."], "results": {"r²SCAN": {"specific_resistance_fOhm_m2": 1.4, "conductance_per_fOhm_m2": 0.3864, "perfect_crystal's_ballistic_conductance_per_fOhm_m2": 0.839, "percent_of_channels_reflected": 53.9, "program's_estimate_of_the_k_sum's_error_in_the_conductance_percent": 0.7}, "PBEsol": {"specific_resistance_fOhm_m2": 1.28, "conductance_per_fOhm_m2": 0.4238, "perfect_crystal's_ballistic_conductance_per_fOhm_m2": 0.923, "percent_of_channels_reflected": 54.1, "program's_estimate_of_the_k_sum's_error_in_the_conductance_percent": 0.7}, "LAK": {"specific_resistance_fOhm_m2": 1.61, "conductance_per_fOhm_m2": 0.3364, "perfect_crystal's_ballistic_conductance_per_fOhm_m2": 0.735, "percent_of_channels_reflected": 54.2, "program's_estimate_of_the_k_sum's_error_in_the_conductance_percent": 0.7}, "PBEsol+SOC": {"specific_resistance_fOhm_m2": 1.55, "conductance_per_fOhm_m2": 0.3538, "perfect_crystal's_ballistic_conductance_per_fOhm_m2": 0.781, "percent_of_channels_reflected": 54.7, "program's_estimate_of_the_k_sum's_error_in_the_conductance_percent": 0.8}}, "clean_boundary's_specific_resistance_fOhm_m2": {"r²SCAN": 1.55, "PBEsol": 1.4, "LAK": 1.77, "PBEsol+SOC": 1.62}, "added_resistance_fOhm_m2": {"r²SCAN": -0.15, "PBEsol": -0.12, "LAK": -0.16, "PBEsol+SOC": -0.08}, "added_as_percent_of_the_clean": {"r²SCAN": -10, "PBEsol": -9, "LAK": -9, "PBEsol+SOC": -5}, "agreement": "All 4 methods with a value have it lower the resistance, by 5% to 10%.", "in_r²SCAN": {"guest's_neighbours_within_1.25_times_its_shortest_bonds_A": {"W": [2.23, 2.23, 2.26, 2.26, 2.43, 2.44, 2.59, 2.6]}, "widening_over_the_clean_boundary_A": 0.03, "grains'_slide_from_the_start_A": 0.22, "largest_change_in_a_distance_under_3.5_A_from_the_start_A": 0.23, "guest's_Bader_charge_e": -1.13}, "notes_on_the_results": {"doubts": ["In r²SCAN and PBEsol and LAK and PBEsol+SOC this cell or the clean one lacks the second, refined self-consistent run, so their difference is less sure.", "In the transmission's longer slab r²SCAN leaves a force of 0.13 eV/Å on a relaxed atom."]}}, {"guests_per_nm2": 3.42, "guests'_spacing_along_their_rows_and_between_those_A": [3.2, 9.2], "doubts": ["Some of these results are doubtful; see the notes after them."], "results": {"r²SCAN": {"specific_resistance_fOhm_m2": 1.42, "conductance_per_fOhm_m2": 0.3824, "perfect_crystal's_ballistic_conductance_per_fOhm_m2": 0.839, "percent_of_channels_reflected": 54.4, "program's_estimate_of_the_k_sum's_error_in_the_conductance_percent": 0.7}, "PBEsol": {"specific_resistance_fOhm_m2": 1.33, "conductance_per_fOhm_m2": 0.414, "perfect_crystal's_ballistic_conductance_per_fOhm_m2": 0.923, "percent_of_channels_reflected": 55.1, "program's_estimate_of_the_k_sum's_error_in_the_conductance_percent": 0.6}, "LAK": {"specific_resistance_fOhm_m2": 1.58, "conductance_per_fOhm_m2": 0.3397, "perfect_crystal's_ballistic_conductance_per_fOhm_m2": 0.733, "percent_of_channels_reflected": 53.7, "program's_estimate_of_the_k_sum's_error_in_the_conductance_percent": 0.8}, "PBEsol+SOC": {"specific_resistance_fOhm_m2": 1.64, "conductance_per_fOhm_m2": 0.3426, "perfect_crystal's_ballistic_conductance_per_fOhm_m2": 0.782, "percent_of_channels_reflected": 56.2, "program's_estimate_of_the_k_sum's_error_in_the_conductance_percent": 0.8}}, "clean_boundary's_specific_resistance_fOhm_m2": {"r²SCAN": 1.55, "PBEsol": 1.4, "LAK": 1.77, "PBEsol+SOC": 1.62}, "added_resistance_fOhm_m2": {"r²SCAN": -0.12, "PBEsol": -0.06, "LAK": -0.19, "PBEsol+SOC": 0.02}, "added_as_percent_of_the_clean": {"r²SCAN": -8, "PBEsol": -5, "LAK": -11, "PBEsol+SOC": 1}, "agreement": "The change is within our margin of 3% in some of the methods.", "in_r²SCAN": {"guest's_neighbours_within_1.25_times_its_shortest_bonds_A": {"W": [2.3, 2.33, 2.34, 2.34, 2.43, 2.44, 2.49, 2.49]}, "widening_over_the_clean_boundary_A": 0.1, "grains'_slide_from_the_start_A": 0.73, "largest_change_in_a_distance_under_3.5_A_from_the_start_A": 0.6, "guest's_Bader_charge_e": -1.09}, "notes_on_the_results": {"doubts": ["From its start at the searched site the grains slid by 0.7 Å, and neighbours' distances changed by up to 0.6 Å. So the boundary has changed its form, and the added resistance includes that.", "The methods differ by more than twofold on what the guest adds, so its size is unsettled.", "In r²SCAN and PBEsol and LAK and PBEsol+SOC this cell or the clean one lacks the second, refined self-consistent run, so their difference is less sure.", "In the transmission's longer slab r²SCAN leaves a force of 0.14 eV/Å on a relaxed atom."]}}], "the_boundary": {"about": "In r²SCAN, for the clean boundary in the periodic bicrystal. A bond joins atoms within 3.83 Å. An atom is disturbed if its neighbours lie, as a root mean square, over a tenth of the shortest bond from their places in either grain.", "lattice_constants_A": [3.169, 3.169, 3.169], "energy_J_m2": 2.791, "excess_volume_A3_per_A2": 0.29, "repeat's_area_A2": 29.3, "the_boundary's_plane_is": "a glide plane", "disturbed_atoms_per_nm2": 34.2, "net_bonds_missing_per_nm2": 6.8, "shortest_distances_A": {"bicrystal": {"W–W": 2.49}, "bulk": {"W–W": 2.74}}}, "structure_at_3.42_guests_per_nm2": {"guest's_place_among_the_atoms_between_counted_from_0": 19, "repeat_in_the_plane_A": [[3.169, 0.0, 0.0], [-1.5845, 9.2391, 0.0]], "lower_crystal": {"fills_the_heights_below_A": 3.414, "vectors_A": [[3.169, 0.0, 0.0], [1.5845, 9.2391, 0.0], [1.5845, 2.1739, 0.5435]], "atoms_A": [["W", 0.388, 6.074, 6.404]]}, "atoms_between_A": [["W", 0.39, 4.442, 3.679], ["W", 1.976, 6.618, 4.231], ["W", 0.392, 8.79, 4.774], ["W", 0.391, 1.72, 5.318], ["W", 1.974, 3.892, 5.86], ["W", 0.387, 6.076, 6.39], ["W", -1.193, 8.245, 6.965], ["W", 1.978, 1.172, 7.494], ["W", 0.39, 3.34, 8.029], ["W", 1.973, 5.528, 8.547], ["W", 0.4, 7.711, 9.138], ["W", 0.406, 0.639, 9.689], ["W", 1.968, 2.775, 10.204], ["W", 0.351, 5.007, 10.643], ["W", -1.174, 7.146, 11.349], ["W", 2.035, 0.083, 11.838], ["W", 0.421, 2.284, 12.502], ["W", 1.806, 4.581, 12.66], ["W", -1.06, 8.762, 13.944], ["B", 2.12, 1.235, 13.983], ["W", 0.545, 6.478, 14.222], ["W", 2.375, 4.211, 15.011], ["W", 0.632, 2.035, 15.549], ["W", 0.598, 9.131, 16.078], ["W", -0.964, 6.934, 16.516], ["W", 0.66, 4.794, 17.117], ["W", 2.222, 2.596, 17.708], ["W", 0.629, 0.418, 18.24], ["W", 0.635, 7.49, 18.734], ["W", 2.227, 5.324, 19.289], ["W", 0.638, 3.154, 19.849], ["W", 2.222, 0.971, 20.398], ["W", -0.948, 8.033, 20.925], ["W", 0.638, 5.87, 21.47], ["W", 2.225, 3.696, 22.019], ["W", 0.638, 1.52, 22.564], ["W", 0.637, 8.586, 23.109]], "upper_crystal": {"fills_the_heights_above_A": 23.377, "vectors_A": [[-3.169, 0.0, 0.0], [-1.5845, -9.2391, 0.0], [-1.5845, -2.1739, 0.5435]], "atoms_A": [["W", 0.639, 3.153, 19.844]]}}, "run_times": ["r²SCAN relaxation between two leads, in our DFT code (62 atoms): 14 s on one H200.", "r²SCAN relaxation of a bicrystal and its third vector, in our DFT code, 2 runs (144 to 145 atoms): 82 to 461 s each on 32 vCPUs (AMD EPYC, Intel Xeon).", "r²SCAN relaxation between two leads, in our DFT code, 2 runs (63 to 187 atoms): 106 to 967 s each on 32 vCPUs (AMD EPYC, Intel Xeon).", "r²SCAN transmission in our DFT code (277 atoms): 451 s on one H100.", "PBEsol transmission in our DFT code, 3 runs (92 to 277 atoms): 126 to 450 s each on one H100.", "LAK transmission in our DFT code, 3 runs (92 to 277 atoms): 182 to 570 s each on one H100.", "PBEsol+SOC transmission in our DFT code, 3 runs (92 to 277 atoms): 597 to 2,741 s each on one H100.", "r²SCAN transmission in our DFT code, 2 runs (92 to 93 atoms): 1,755 to 2,982 s each on 32 vCPUs (AMD EPYC 9755, Intel Xeon).", "r²SCAN relaxation of a bicrystal and its third vector, in our DFT code, 2 runs (48 to 49 atoms): 45 to 466 s each on 16 vCPUs (AMD EPYC 9755, Intel Xeon Platinum 8488C)."]}